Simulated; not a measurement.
{"formula": "CrMn3Co4", "space_group": "I4/mmm", "property": "Bader charges", "method": {"name": "r²SCAN, with Bader's analysis of the density", "program": "our DFT code", "known_error": "In our tests on over 100 crystals, our DFT code's and VASP's mean charges of an element differed by 0.01 e in the median, and by about 0.3 e at most, in perchlorates, where our DFT code's match a calculation with all the electrons."}, "notes": ["A Bader charge is not an oxidation state: in a salt it's usually smaller, and in an alloy it also counts how the atoms share the space.", "Our own script averages the atoms' charges, and gives any maximum of the density on a bond between two like atoms of a non-metal or metalloid to those atoms.", "Electrons between the atoms, as in an electride, count as an atom's unless the density has a maximum there.", "The remaining notes are on the crystal's structure and ground state.", "r²SCAN puts the magnetic metals Cr, Fe and Co too low in energy beside many of their compounds, so one that has been made can seem unstable, most of all where that element is among its competing phases.", "r²SCAN can give a metal moments that are too large, or that the real one lacks, and can choose the wrong order.", "r²SCAN's large moments on Mn made several metals' volumes over 5% too large in our tests."], "structure": {"cell": {"a": 4.043, "c": 11.613}, "sites": [["Cr", "2a", 0, 0, 0], ["Mn", "2b", 0, 0, 0.5], ["Mn", "4e", 0, 0, 0.2512], ["Co", "8g", 0, 0.5, 0.1233]], "relaxed_in": "r²SCAN", "starting_structure": "a calculated one from the Alexandria database"}, "values": {"mean_charges_e": {"Cr": 0.68, "Mn": 0.43, "Co": -0.5}, "mean_basin_volumes_Å3": {"Cr": 10.6, "Mn": 11.0, "Co": 12.9}}, "ground_state": {"method": "r²SCAN", "program": "our DFT code", "energy_above_hull_meV_per_atom": 95, "magnetic_order": "ferrimagnetic"}, "run_times": {"this_property": ["Our DFT code, r²SCAN single point with Bader charges (8 atoms, 864 k-points, spin-polarised): 93 s on 4 vCPUs (AMD EPYC)."]}}